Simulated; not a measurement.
{"formula": "LiY3Si2O8F2", "space_group": "C2/c", "property": "elastic stiffness", "method": {"name": "r²SCAN, from the stresses under strains of about 1% with the atoms relaxed, at 0 K", "program": "dft", "known_error": "In our tests of r²SCAN on semiconductors and insulators without moments, the bulk modulus was typically 6% from the measured one (167 crystals), and the shear modulus 4%, mostly too high (57)."}, "notes": ["The constants are the independent ones, in Voigt's notation, with x along a and y in the plane of a and b.", "The first three moduli are a polycrystal's, as Hill's means of Reuss's and Voigt's bounds, and they give the sound speeds and the Debye temperature. The hydrostatic bulk modulus is a single crystal's, in the limit of zero pressure. The minimum conductivity is Cahill's estimate of what vibrations alone would carry in the same solid fully disordered, at high temperature, and isn't the crystal's.", "An elastically stable crystal can still have unstable vibrations.", "The remaining notes are on the crystal's structure and ground state.", "The gap in r²SCAN is typically 20 to 30% too narrow, by our tests."], "values": {"bulk_modulus_GPa": 117, "shear_modulus_GPa": 68.0, "young_modulus_GPa": 171, "poisson_ratio": 0.26, "elastically_stable": true, "elastic_constants_GPa": {"C11": 208, "C12": 76.6, "C13": 74.9, "C22": 192, "C23": 77.2, "C33": 204, "C44": 67.4, "C55": 76.4, "C66": 74.5, "C15": -2.2, "C25": -19.6, "C35": -9.1, "C46": -5.3}, "density_g_per_cm3": 4.36, "hydrostatic_bulk_modulus_GPa": 116, "bulk_modulus_bounds_GPa": [116, 118], "shear_modulus_bounds_GPa": [67.3, 68.7], "universal_anisotropy_index": 0.11, "bulk_over_shear_modulus": 1.72, "young_moduli_along_x_y_z_GPa": [165, 146, 162], "linear_compressibilities_along_x_y_z_per_TPa": [2.66, 3.15, 2.78], "longitudinal_sound_speed_km_per_s": 6.9, "transverse_sound_speed_km_per_s": 3.95, "mean_sound_speed_km_per_s": 4.39, "debye_temperature_K": 574, "minimum_lattice_thermal_conductivity_W_per_m_K": 1.6}, "structure": {"cell": {"a": 17.666, "b": 4.882, "c": 11.624, "beta": 131.18}, "sites": [["Li", "4c", 0.25, 0.25, 0], ["Y", "4e", 0, 0.7147, 0.25], ["Y", "8f", 0.1237, 0.2978, 0.5917], ["Si", "8f", 0.1405, 0.2736, 0.2948], ["O", "8f", 0.036, 0.4142, 0.1401], ["O", "8f", 0.1324, 0.0579, 0.7876], ["O", "8f", 0.1495, 0.4219, 0.4298], ["O", "8f", 0.2243, 0.3954, 0.2908], ["F", "8f", 0.0748, 0.1086, 0.9792]], "relaxed_in": "r²SCAN", "starting_structure": "a measured one from the Crystallography Open Database"}, "ground_state": {"method": "r²SCAN", "program": "dft", "energy_above_hull_meV_per_atom": 0, "magnetic_order": "none"}, "run_times": {"this_property": ["r²SCAN relaxation in a fixed cell for the elastic constants, 9 runs (32 atoms, 60 k-points): from 15 s (5 steps) to 39 s (6 steps) on 16 vCPUs (AMD EPYC), summing to 4.1 min."]}}